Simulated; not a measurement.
{"formula": "YB4", "space_group": "P4/mbm", "property": "phonon-limited electrical resistivity", "method": {"name": "Harmonic phonons and their coupling to the electrons by linear response in r²SCAN, without spin–orbit coupling, and then the Boltzmann equation, whose result our own script scales to the converged plasma energy", "program": "dft", "known_error": "In our tests it gave 0.35 to 1.6 times the measured resistivities of 37 compounds, and typically 0.85 times."}, "notes": ["The mesh of phonons stands for a supercell 13 Å wide. The electrons' smearing of 0.4 eV, with which the phonons were calculated, can hide a weak charge-density wave. For the sums over the Fermi surface, the phonons and their coupling were interpolated onto a much denser mesh.", "The resistivity that is given without an axis is the inverse of the conductivity's mean over directions, the mean free path is a mean too, and the plasma energy a root mean square.", "In our tests on 20 superconductors, λ in r²SCAN was typically 1.5 times the value inferred from experiment."], "structure": {"cell": {"a": 7.103, "c": 4.018}, "sites": [["Y", "4g", 0.1819, 0.6819, 0], ["B", "4e", 0, 0, 0.2032], ["B", "4h", 0.4127, 0.9127, 0.5], ["B", "8j", 0.0385, 0.1757, 0.5]], "relaxed_in": "r²SCAN", "starting_structure": "a calculated one from the Materials Project"}, "values": {"resistivity_300K_microohm_cm": 19, "resistivity_by_axis_300K_microohm_cm": {"a": 24, "c": 13}, "resistivity_rise_300K_percent_per_K": 0.48, "resistivity_77K_microohm_cm": 1.6, "resistivity_of_8nm_wire_along_best_of_three_axes_300K_microohm_cm": 34, "current_weighted_mean_free_path_300K_nm": 19, "drude_lifetime_300K_fs": 23, "electronic_thermal_conductivity_by_wiedemann_franz_300K_W_per_m_K": 39, "plasma_energy_eV": 3.4, "plasma_energy_by_axis_eV": {"a": 2.9, "c": 4.2}, "root_mean_square_fermi_speed_1e6_m_per_s": 0.67, "states_of_both_spins_at_fermi_level_per_eV_per_atom": 0.1, "electron_phonon_coupling_lambda": 0.23, "transport_electron_phonon_coupling": 0.25, "phonon_energy_below_which_half_of_the_transport_coupling_lies_meV": 41, "phonon_energy_below_which_half_of_the_resistivity_at_77K_lies_meV": 18}, "measured": ["Measured: resistivity 29 μΩ cm (298 K).", "Measured: resistivity 28.5 μΩ cm (single crystal, in the basal plane, 298 K, as-grown).", "Measured: resistivity 27 μΩ cm (single crystal, along c, 298 K, before annealing).", "Measured: resistivity 28.5 μΩ cm.", "Measured: resistivity 28.5 μΩ cm (single crystal, in the basal plane, 293 K).", "Measured: resistivity 31.3 μΩ cm (single crystal, along c, 293 K).", "Measured: resistivity 28.4 μΩ cm (single crystal, 295 K)."], "ground_state": {"method": "r²SCAN", "program": "dft", "energy_above_hull_meV_per_atom": 0, "magnetic_order": "none"}, "notes_on_the_results": {"notes": ["In μΩ cm, the resistivity is 1207 times the transport coupling, λ_tr, over the square of the plasma energy in eV, times 0.74 for how fully 300 K excites the phonons, and times 0.96 for the rest: the current favours the states that scatter least, and the bands change within kT of the Fermi level. The rise with temperature and the value at 77 K are by Ziman's formula, which at 77 K lay 10 to 80% above the full Boltzmann equation in our tests.", "The wire is a square one along c, the best of three directions at right angles, whose walls scatter every electron diffusely. Wires in other directions may differ: in our two tests on cubic metals, they gave up to 7% more in NiAl, and about twice as much in ReO₃.", "The mean free path isn't scaled to the converged plasma energy, and its convergence with the mesh for the Fermi surface wasn't checked. With an eighth of the points on the mesh for the Fermi surface, the resistivity comes out 3% lower, and changes by up to 3% along single directions, and the wire's differs by 9%. The density of states on the mesh for the Fermi surface is 5% above the converged one, so λ is probably about as much too high. The figure that is given for the states at the Fermi level is the converged one, and not the mesh's. The phonons' own mesh wasn't refined. At q = (0.5, 0, 0) and q = (0.5, 0, 0.5) in the reciprocal axes of the cell that is given, where a distortion would double the primitive cell, the phonons are merely interpolated, so an instability there could be missed."]}, "run_times": {"this_property": ["r²SCAN single point (20 atoms, 48 k-points): 7 s on 4 vCPUs (AMD EPYC).", "r²SCAN single point (20 atoms, 432 k-points): 8 s on 16 vCPUs (AMD EPYC).", "r²SCAN relaxation (20 atoms, 180 k-points, 3 steps): 8 s on 16 vCPUs (AMD EPYC).", "r²SCAN DFPT electron–phonon coupling with its ground state, Boltzmann resistivity and Eliashberg equations (20 atoms, 216 k-points, 8-point q-mesh, 4,096-point fine k- and q-mesh): 96 min on 60 vCPUs (Intel Xeon).", "Together these used 96 vCPU-hours."]}}